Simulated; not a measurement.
{"formula": "La2MgZrO6", "space_group": "R-3", "property": "spin–orbit splittings at the band edges", "method": {"name": "r²SCAN with spin–orbit coupling", "program": "dft", "known_error": "In our tests on 11 semiconductors with no atom heavier than tellurium, r²SCAN's split-off energies were typically 5% under the measured ones (in Carrier and Wei, arXiv:cond-mat/0403409), while its gaps are usually too narrow, and its spin splittings have had only one test against measurement (Sakano et al., arXiv:1205.3005)."}, "notes": ["The bands, and so the gap, were made self-consistent with spin–orbit coupling, with no atom moved.", "The crystal has an inversion, which with time reversal keeps every level twofold, so no band's spins are split.", "Coordinates of k are in the reciprocal axes of the conventional cell.", "The remaining notes are on the crystal's structure and ground state.", "The gap in r²SCAN is typically 20 to 30% too narrow, by our tests."], "structure": {"cell": {"a": 5.752, "c": 13.805}, "sites": [["La", "6c", 0, 0, 0.2471], ["Mg", "3a", 0, 0, 0], ["Zr", "3b", 0, 0, 0.5], ["O", "18f", 0.0011, 0.4125, 0.7503]], "relaxed_in": "r²SCAN", "starting_structure": "a calculated one from the Alexandria database"}, "values": {"r²SCAN_gap_without_the_coupling_eV": 4.76, "r²SCAN_gap_with_the_coupling_eV": 4.76, "valence_top_at": "Γ", "conduction_bottom_at": "zone-boundary point k = (0.5, 0, 0.5)", "valence_spin_splitting_meV": 0, "valence_spin_splitting_coefficient_α_eV_Å": 0, "conduction_spin_splitting_meV": 0, "conduction_spin_splitting_coefficient_α_eV_Å": 0}, "ground_state": {"method": "r²SCAN", "program": "dft", "energy_above_hull_meV_per_atom": 24, "magnetic_order": "none"}, "notes_on_the_results": {"notes": ["Without the coupling, neither edge is a threefold level that lies clear of the other bands, so no split-off energy is given.", "The remaining notes are on the crystal's structure and ground state.", "Another structure of this formula, one from Alexandria in space group P2_1/c, lies 20 meV per atom below the crystal."]}, "run_times": {"this_property": ["r²SCAN+SOC single point with band energies (10 atoms, 4×4×4 k-mesh, with a search for the band edges over many further k-points): 9 s on 16 vCPUs (AMD EPYC)."]}}